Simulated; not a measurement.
{"formula": "La3AuGeS7", "space_group": "P6_3", "property": "electric field gradients and quadrupole couplings", "method": {"name": "r²SCAN", "program": "dft", "known_error": "These runs use's own PAW data, which differ from the ground state's."}, "notes": ["The gradients are for atoms at rest. Vzz is the tensor's principal value of largest size. A coupling is the size of eQVzz/h, for the isotope's tabulated quadrupole moment Q (Stone, IAEA, INDC(NDS)-0833, 2021). A site's number counts its element's sites in the structure's order.", "Spin–orbit coupling is left out, which can move the gradients at and beside Au. In our tests it moved some heavy elements' by next to nothing, and Bi's in Bi₂Se₃ by over half.", "The remaining notes are on the crystal's structure and ground state.", "The gap in r²SCAN is typically 20 to 30% too narrow, by our tests.", "With spin–orbit coupling a gap in r²SCAN is usually too narrow, so it needn't be nearer the real one than the gap without."], "caution": "Some of these results are doubtful; see the notes after them.", "values": {"sites": {"La": {"Vzz_1e21_V_per_m2": -7.66, "asymmetry": 0.96, "isotope": "139La", "quadrupole_coupling_size_MHz": 38.1, "highest_NQR_line_MHz": 7.37}, "Au": {"Vzz_1e21_V_per_m2": 36.4, "asymmetry": 0.0, "Vzz_axis": "along c", "isotope": "197Au", "quadrupole_coupling_size_MHz": 482, "highest_NQR_line_MHz": 241}, "Ge": {"Vzz_1e21_V_per_m2": -2.42, "asymmetry": 0.0, "isotope": "73Ge", "quadrupole_coupling_size_MHz": 11.5, "highest_NQR_line_MHz": 1.91}, "S1": {"Vzz_1e21_V_per_m2": 14.0, "asymmetry": 0.0, "isotope": "33S", "quadrupole_coupling_size_MHz": 23.4, "highest_NQR_line_MHz": 11.7}, "S2": {"Vzz_1e21_V_per_m2": 7.44, "asymmetry": 0.3, "isotope": "33S", "quadrupole_coupling_size_MHz": 12.5, "highest_NQR_line_MHz": 6.33}, "S3": {"Vzz_1e21_V_per_m2": 13.7, "asymmetry": 0.04, "isotope": "33S", "quadrupole_coupling_size_MHz": 23.0, "highest_NQR_line_MHz": 11.5}}}, "structure": {"cell": {"a": 10.455, "c": 5.931}, "sites": [["La", "6c", 0.1245, 0.358, 0], ["Au", "2a", 0, 0, 0.4753], ["Ge", "2b", "1/3", "2/3", 0.5855], ["S", "2b", "1/3", "2/3", 0.2163], ["S", "6c", 0.0913, 0.2642, 0.486], ["S", "6c", 0.1104, 0.5874, 0.7353]], "relaxed_in": "r²SCAN", "starting_structure": "a guess, made by putting other elements into another crystal's structure, and relaxing or resizing it with learned potentials"}, "ground_state": {"method": "r²SCAN", "program": "dft", "energy_above_hull_meV_per_atom": 0, "magnetic_order": "none"}, "notes_on_the_results": {"notes": ["By Löwdin's projections in the DFT code, Au's d orbitals hold 9.65 electrons, and dxy + dx²−y² − (dxz + dyz)/2 − dz² is −0.11, with z along the axis of Vzz. These counts move charge from anions to cations, so they compare only between sites with like neighbours, and to about 0.03 electron. A positive imbalance makes Vzz more positive, but uneven p orbitals, which aren't counted, often outweigh it.", "The gradient at Au is less sure than the known error says. Those of linear gold(I) were 11 to 38% too small, and those of square-planar gold(III) up to 1.9 mm/s off, most of all where the measured one is near zero.", "Where the asymmetry is near 1, Vzz's sign and axis say little."]}, "run_times": {"this_property": ["r²SCAN single point with electric field gradients (24 atoms, 112 k-points): 2.1 min on 4 vCPUs (Intel Xeon).", "r²SCAN single point (24 atoms, 112 k-points): 28 s on 16 vCPUs (AMD EPYC).", "Together these used 16 vCPU-minutes."]}}